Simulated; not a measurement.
{"formula": "WNiB2", "space_group": "Pnma", "property": "optical response and colour of a metal", "method": {"name": "r²SCAN", "program": "dft", "known_error": "In our tests on 21 metals, its reflectance near 633 nm missed the measured one by 4 percentage points in the median, but by 19 to 28 in copper, TiN and AuAl₂, and in an earlier test by 38 in VN."}, "notes": ["The spectrum is that of independent particles, without local fields or spin–orbit coupling. The free electrons' damping isn't calculated, but taken as 0.1 eV. The transitions between bands are smeared by 0.1 eV, and their lifetimes, which would smooth peaks and dips, are left out.", "A reflectance is a flat surface's at normal incidence, and the colour is that of its mirror reflection in daylight. They and ε are means over polarisations. The film is free-standing and has that mean ε, and the sunlight is AM1.5G. The sphere is far smaller than the wavelength, and a value for a range is a mean over photon energy.", "The lowest plasmon is taken as the first energy at which ε₁ rises through zero with an ε₂ under 2, or under 5 if that zero is sharp."], "structure": {"cell": {"a": 5.998, "b": 3.053, "c": 7.936}, "sites": [["W", "4c", 0.1264, 0.25, 0.1249], ["Ni", "4c", 0.0038, 0.25, 0.6187], ["B", "4c", 0.1746, 0.25, 0.8294], ["B", "4c", 0.2362, 0.25, 0.4214]], "relaxed_in": "r²SCAN", "starting_structure": "a calculated one from the Alexandria database"}, "values": {"unscreened_plasma_energy_of_free_electrons_eV": 3.38, "least_unscreened_plasma_energy_over_polarisations_eV": 3.08, "polarisation_of_plasmon_and_onset": "along b", "lowest_plasmon_eV": null, "interband_onset_eV": null, "reflectance_percent": {"450 nm": 45, "550 nm": 50, "633 nm": 56, "650 nm": 57}, "permittivity_at_633_nm": {"ε1": -0.49, "ε2": 22}, "interband_ε2": {"0.5 eV": 69, "0.75 eV": 45, "1 eV": 34, "1.25 eV": 32, "1.5 eV": 32, "2 eV": 21, "3 eV": 15, "5 eV": 12}, "plasmonic_quality_−ε1/ε2_at_633_nm": 0.02, "colour_CIELAB": {"L*": 76, "a*": 4, "b*": 5, "C*": 6}, "sunlight_absorbed_by_an_opaque_piece_percent": 44, "daylight_through_a_10_nm_film_percent": 25, "width_of_hyperbolic_range_eV": 0.0, "absorption_of_a_small_sphere_in_water_um2_per_um3": {"400 to 700 nm": 13, "700 to 1350 nm": 4.2}, "mean_interband_ε2_from_800_to_2500_nm": 40}, "ground_state": {"method": "r²SCAN", "program": "dft", "energy_above_hull_meV_per_atom": 32, "magnetic_order": "none"}, "notes_on_the_results": {"notes": ["The free electrons' plasma energy is 3.38 eV (3.4 along a, 3.7 along b and 3.1 along c). The plasmon is given for light polarised along b, where the crystal conducts best. That polarisation's ε₁ first rises through zero at 1.28 eV, but with an ε₂ of 27 that is too damped to count as a plasmon. That polarisation has no plasmon up to 24 eV.", "For light polarised along b, the ε₂ of the transitions between bands is already over 1 at 0.3 eV, the lowest energy that is looked at, so no onset is given.", "At 633 nm, by axis, ε is 4.6 + 23i along a, −4.1 + 23i along b and −2.0 + 22i along c. Depending on the polarisation, it reflects 53% along a, 59% along b and 57% along c, a contrast of 6 points.", "The absorption of a small sphere of it in water has no strong, clear peak between 0.5 and 5 eV, but rises to 38 μm² per μm³ by 5 eV. The sphere's plasmon needs ε₁ near −3.5 and a small ε₂.", "From 5.16 eV to 6.63 eV, ε₁ is negative for one polarisation and positive for another, and that is the widest of several such stretches. But to count as hyperbolic it has to be larger in size than ε₂ in both, and no such range is 0.05 eV wide. Within that stretch it comes nearest at 5.99 eV, where ε is −1.3 + 9.1i along a, 1.4 + 9.8i along b and 0.59 + 11i along c."]}, "run_times": {"this_property": ["r²SCAN single point with independent-particle optics (16 atoms, 400 k-points, 200-point k-mesh for the optics, 169 bands, k·p interpolation between the k-points): 2.3 min on 4 vCPUs (AMD EPYC)."]}}